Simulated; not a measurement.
{"formula": "Cu2WS4", "space_group": "I-42m", "property": "point defect", "of": {"defect": "Nd on Cu's site"}, "method": {"name": "DD-RSH-CAM supercell at one k-point, with the atoms held where r²SCAN+rVV10 left them after a search in PBEsol, and corrected for its size, with the 4f electrons of Nd held in the core, as many as Nd³⁺ has", "program": "VASP 6.6.1, with our DFT code for the band gap and the permittivities, and pydefect 0.10.1 for the correction", "known_error": "This sort of defect wasn't checked systematically, but donors' levels deeper than 0.1 eV were 0.4 eV from measured ones on average, and anion vacancies' 0.2 eV; any level at which the 4f shell of Nd gains or loses an electron is missing, and so is any charge that needs one."}, "notes": ["Charges from +2 to 0 were calculated, in a supercell of 56 atoms whose images lie 10.8 Å apart. There, at one mean-value k-point, away from Γ, VASP relaxed 15 defect structures with PBEsol, and then, with r²SCAN+rVV10, the best at each charge that the defect held. A relaxation stops, often at its first step in the second functional, once it is predicted to gain under 4 meV more in the first or 8 meV in the second, and that gain is counted. One that runs out of steps may have up to 50 meV left. The size correction (after Kumagai and Oba) uses a static permittivity of 5.0 to 7.5 by axis.", "The remaining notes are on the crystal's structure and ground state.", "r²SCAN+rVV10 puts Cu's and Ag's filled d levels too high, so such a compound's gap is typically 0.6 to 1.1 eV too narrow, and can close."], "caution": "Some of these results are doubtful; see the notes after them.", "values": {"host_band_gap_eV": 2.8, "stable_charges": [2, 1, 0], "further_charges_may_be_stable": true, "transition_levels": [{"charges": "+2/+1", "above_valence_band_eV": 1.31, "below_conduction_band_eV": 1.5}, {"charges": "+1/0", "above_valence_band_eV": 2.24, "below_conduction_band_eV": 0.57}]}, "structure": {"cell": {"a": 5.393, "c": 10.119}, "sites": [["Cu", "4c", 0, 0.5, 0], ["W", "2a", 0, 0, 0], ["S", "8i", 0.239, 0.239, 0.1274]], "relaxed_in": "r²SCAN+rVV10", "starting_structure": "a measured one from the Crystallography Open Database"}, "ground_state": {"method": "r²SCAN+rVV10", "program": "our DFT code", "energy_above_hull_meV_per_atom": 39, "magnetic_order": "none"}, "repeats": [{"of": "the study of a defect in DD-RSH-CAM", "report": ["Our DFT code repeated one DD-RSH-CAM run for each charge that counts, on the structure that was picked from VASP's runs, with other PAW files. Counting from the valence-band top, it has (+2/+1) at 1.39 eV (1.31 eV); (+1/0) at 2.32 eV (2.24 eV). VASP's values are in brackets. The gap, the step from the supercell's k-point to the true valence-band top and the permittivity weren't repeated. Our DFT code's orbitals weren't examined, so VASP's runs decide which states count. The f projector that our DFT code uses for Nd was set by agreement with VASP, so this repeat isn't wholly independent.", "VASP finds no acceptor level, and the states that our DFT code repeated give none."], "run_times": {"this_calculation": ["Our DFT code, DD-RSH-CAM single point, 4 runs (56 atoms, 1 k-point): from 5.3 min (charged cell) to 12 min (spin-polarised) on 16 vCPUs (AMD EPYC), summing to 35 min.", "pydefect, finite-size charge corrections, 2 runs: 2 s each on 4 vCPUs (AMD EPYC).", "Our DFT code, r²SCAN+rVV10 single point with band energies (7 atoms, 147 k-points, bands at 26 k-points): 9 s on 4 vCPUs (AMD EPYC).", "Together these used 9.3 vCPU-hours."]}}], "notes_on_the_results": {"notes": ["VASP then ran DD-RSH-CAM on three of the defect's structures and on the perfect cell, with the atoms held. Those are the states that were stable in r²SCAN or might become so, and the hybrid hasn't tested any other charge. The valence-band top is the perfect cell's highest level, moved by r²SCAN's step from its k-point to the true top, and the gap of 2.8 eV is DD-RSH-CAM's by our DFT code. These values leave out spin–orbit coupling, which narrows the ground state's gap by 0.02 eV. DD-RSH-CAM's share of exact exchange falls from 100% at short range to 16% at long range, which is the inverse of the crystal's electronic permittivity, and is half way between at 0.4 Å. Where a band edge is made of d levels whose shell isn't full, DD-RSH-CAM's gap can be far too wide: by 1 to 3 eV in the monoxides from MnO to NiO (Liu et al., 2020, J. Phys.: Condens. Matter 32, 015502). In our tests it is 0.7 eV too wide in TiO₂, whose shell is empty, and in LiCoO₂, whose cobalt has no moment, it is 6.5 eV where HSE06 gives 4.2. In our tests DD-RSH-CAM gives Cu₂O its measured gap, but makes those of CuCl, CuBr and CuI 0.5 to 0.8 eV too wide.", "As the Fermi level rises through the gap, the defect's charge goes from +2 to +1, then 0. (+2/+1) lies 1.31 eV above the valence-band top and 1.50 eV below the conduction-band bottom. (+1/0) lies 2.24 eV above the valence-band top and 0.57 eV below the conduction-band bottom. No negative state was found to be stable in the gap.", "Counting from the valence-band top, the study from r²SCAN+rVV10's energies, in HSE06's gap of 2.3 eV, has (+2/+1) at 1.07 eV; (+1/0) at 1.92 eV. That puts (+2/+1) 1.26 eV and (+1/0) 0.41 eV below HSE06's conduction-band bottom.", "At a charge of +2, it has 6 S at 2.65 to 3.23 Å and 1 Cu at 3.18 Å, where Cu had 4 S at 2.30 Å and 2 W at 2.70 Å (of which 2 W are now 3.43 to 3.93 Å away and 1 S is now 4.24 Å away), and lies 2.4 Å off the site, and one S atom has moved 0.9 Å away from the defect's site. At a charge of +1, with one unpaired electron and 57% of the atoms' spin on one W, it has 6 S at 2.69 to 3.15 Å, 1 Cu at 3.16 Å and 1 W at 3.18 Å, where Cu had 4 S at 2.30 Å and 2 W at 2.70 Å (of which 1 W is now 3.83 Å away and 1 S is now 3.97 Å away), and lies 2.1 Å off the site, and one S atom has moved 0.9 Å away from the defect's site. At a charge of 0, with two unpaired electrons and 65% of the atoms' spin on two W, it has 6 S at 2.70 to 3.14 Å and 2 W at 3.12 to 3.25 Å, where Cu had 4 S at 2.30 Å and 2 W at 2.70 Å, and lies 1.5 Å off the site, and one S atom has moved 1.0 Å away from the defect's site.", "At a charge of 0, DD-RSH-CAM leaves a force of 1.0 eV/Å, net of any in the perfect cell, on an atom, so that state might gain up to some tenths of an eV by relaxing.", "The 4f electrons of Nd are held in the core, so any band edge, level or trapping that they would bring is left out. No run was made at a negative charge, since the search stops where PBEsol shows no level of the defect's own for more electrons, so such a state isn't ruled out.", "Each charge's spin was chosen at a k-point that splits degenerate levels, and in PBEsol unless another came close there, so a higher one may be the true one. At a charge of +2 and +1 it has moved so far that it is really an interstitial beside a vacancy. Only the nearest neighbours are listed, so longer bonds may be left out.", "In r²SCAN another spin lay about as low at a charge of 0. The hybrid wasn't run with that spin, so such a charge may be more stable than it seems here."]}, "run_times": {"this_property": ["Our DFT code, r²SCAN DFPT permittivity and Born charges with their ground state (7 atoms, 5×5×5 k-mesh, further k-points of its own for the field's response): 41 s on 4 vCPUs (Intel Xeon).", "Our DFT code, RPA@r²SCAN dielectric matrix at one q-point with its ground state (7 atoms, 4 k-points, 1,321 empty bands, 150 eV screening cutoff): 21 s on 16 vCPUs (AMD EPYC).", "Our DFT code, DD-RSH-CAM single point (7 atoms, 75 k-points): 30 s on 16 vCPUs (AMD EPYC).", "Our DFT code, DD-RSH-CAM's screened stand-in single point with band energies (7 atoms, 75 k-points, bands at 5 k-points): 61 s on 16 vCPUs (AMD EPYC).", "Our DFT code, r²SCAN single point, 2 runs (7 atoms): 7 s (75 k-points) and 10 s (245 k-points) on 4 vCPUs (AMD EPYC).", "Our DFT code, r²SCAN single point with band energies, 3 runs (7 atoms, 75 k-points): from 9 s (bands at 12 k-points) to 14 s (bands at 63 k-points) on 4 vCPUs (AMD EPYC), summing to 34 s.", "Our DFT code, HSE06 single point with band energies (7 atoms, 75 k-points, bands at 5 k-points): 45 s on 16 vCPUs (AMD EPYC).", "Our DFT code, r²SCAN single point with band energies (7 atoms, 147 k-points, bands at 4 k-points): 9 s on 4 vCPUs (AMD EPYC).", "Our DFT code, r²SCAN DFPT Γ-point phonons, permittivity and Born charges with their ground state (7 atoms, 5×5×5 k-mesh, further k-points of its own for the field's response): 22 s on 16 vCPUs (AMD EPYC).", "pydefect, finite-size charge corrections, 12 runs: 2 to 3 s each on 4 vCPUs (AMD EPYC), summing to 25 s.", "Its runs, timed or not, include those on the perfect crystal, and the semilocal search for the defect's structures."]}}